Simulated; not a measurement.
{"formula": "SrMg5Sb4", "space_group": "P-3m1", "property": "dielectric response", "method": {"name": "r²SCAN perturbation theory for the field, and r²SCAN+rVV10 finite displacements for the vibrations, at 0 K", "program": "dft", "known_error": "In our tests against measurements, in r²SCAN, electronic permittivities of main-group and closed-shell compounds were typically 4% too high (65 crystals), and static ones under 20 were 4% off (85, mostly measured at room temperature)."}, "notes": ["In our tests on crystals that have gaps under 1.5 eV and no Pb or Bi, the electronic permittivity was up to 40% off.", "The indices and the reflectance, at normal incidence, hold well below the gap and above the vibrations, and the polarisability is by Clausius and Mossotti's relation. A single permittivity is a mean over directions, and the single index and the reflectance follow from the mean electronic permittivity. The principal indices are listed lowest first, and the birefringence is their spread.", "Tensors have x along a and y in the plane of a and b, and a Born tensor is that of the atom at its site's listed position, with a row for each direction of the field. An element's sites are numbered in the structure's order.", "The listed frequencies are harmonic, at Γ and transverse, with each degenerate set given once. Stability away from Γ wasn't calculated.", "The values leave out spin–orbit coupling.", "The remaining notes are on the crystal's structure and ground state.", "Without spin–orbit coupling, a narrow gap in r²SCAN+rVV10 of a compound of Sb, Te, Hg or Tl can be too wide as well as too narrow.", "With spin–orbit coupling a gap in r²SCAN+rVV10 is usually too narrow, so it needn't be nearer the real one than the gap without."], "values": {"static_permittivity": 19.8, "electronic_permittivity": 9.72, "ionic_permittivity": 10.1, "refractive_index": 3.12, "principal_refractive_indices": [3.093, 3.093, 3.168], "birefringence": 0.075, "reflectance_below_the_gap": 0.265, "electronic_polarisability_Å3_per_formula_unit": 49.6, "static_permittivity_tensor": [[20.3, 0, 0], [0, 20.3, 0], [0, 0, 18.8]], "electronic_permittivity_tensor": [[9.57, 0, 0], [0, 9.57, 0], [0, 0, 10.0]], "born_charges_e": [{"site": "Sr", "mean": 2.58, "tensor": [[2.2, 0, 0], [0, 2.2, 0], [0, 0, 3.35]]}, {"site": "Mg1", "mean": 2.9, "tensor": [[3.08, 0, 0], [0, 3.08, 0], [0, 0, 2.54]]}, {"site": "Mg2", "mean": 1.61, "tensor": [[1.66, 0, 0], [0, 1.66, 0], [0, 0, 1.52]]}, {"site": "Mg3", "mean": 1.89, "tensor": [[1.95, 0, 0], [0, 1.95, 0], [0, 0, 1.78]]}, {"site": "Sb1", "mean": -3.16, "tensor": [[-3.35, 0, 0], [0, -3.35, 0], [0, 0, -2.77]]}, {"site": "Sb2", "mean": -3.09, "tensor": [[-2.9, 0, 0], [0, -2.9, 0], [0, 0, -3.47]]}], "infrared_active_frequencies_cm-1": [52, 97, 108, 118, 137, 180, 225, 228, 246, 249], "permittivity_that_each_adds": [0.53, 0.2, 2.64, 2.21, 1.92, 0.59, 1.64, 0.05, 0.12, 0.15], "other_optical_frequencies_cm-1": [46, 78, 80, 123, 221, 224, 246, 257], "highest_polar_longitudinal_frequency_cm-1": 263}, "structure": {"cell": {"a": 4.63, "c": 15.051}, "sites": [["Sr", "1a", 0, 0, 0], ["Mg", "1b", 0, 0, 0.5], ["Mg", "2d", "1/3", "2/3", 0.1972], ["Mg", "2d", "1/3", "2/3", 0.6722], ["Sb", "2d", "1/3", "2/3", 0.3914], ["Sb", "2d", "1/3", "2/3", 0.8648]], "relaxed_in": "r²SCAN+rVV10", "starting_structure": "a calculated one, made by putting other elements into a structure from the Materials Project or the Crystallography Open Database and relaxing it with the learned potential PET-OMat"}, "ground_state": {"method": "r²SCAN+rVV10", "program": "dft", "energy_above_hull_meV_per_atom": 8, "magnetic_order": "none"}, "notes_on_the_results": {"notes": ["Of the 10.1 that the ions add to the mean permittivity, 2.64 comes from the vibration at 108 cm⁻¹ (kinetic energy 63% Sr, 19% Mg and 18% Sb), 2.21 from that at 118 cm⁻¹ (68% Mg and 24% Sb) and 1.92 from that at 137 cm⁻¹ (47% Sr, 39% Sb and 14% Mg). The lowest vibration that adds 0.1 or more is at 52 cm⁻¹ (62% Sb, 21% Mg and 16% Sr), and adds 0.53. The polar vibrations' mean frequency, weighted by what each adds and taken over inverse squares, is 115 cm⁻¹.", "The lowest optical vibration's kinetic energy is 85% Sb and 15% Mg, and the highest one's 86% Mg and 14% Sb.", "The structure's symmetry forbids piezoelectricity."]}, "run_times": {"this_property": ["r²SCAN+rVV10 finite-difference Γ-point phonons with their ground state (10 atoms, 72 k-points): 2.0 min on 4 vCPUs (Intel Xeon 6975P-C).", "r²SCAN DFPT permittivity and Born charges with their ground state (10 atoms, 72 k-points, 400-point k-mesh for the density and further k-points of its own for the field's response): 54 s on 16 vCPUs (AMD EPYC).", "Together these used 22 vCPU-minutes."]}}